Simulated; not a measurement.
{"formula": "Al8SbAs7", "space_group": "F-43m", "property": "Seebeck coefficient against doping and temperature", "of": {"carriers": "holes"}, "method": {"name": "Boltzmann equation at a constant relaxation time, on HSE06's bands with spin–orbit coupling, as our own script fitted them to its levels and r²SCAN's", "program": "The DFT code and BoltzTraP2 26.3.1"}, "notes": ["BoltzTraP2 interpolated the bands from 58 k-points that symmetry leaves distinct, and misses further points near the edges by about 1 meV.", "Each mass is that of one parabolic band with as many holes and the same conductivity or Seebeck coefficient.", "While one sign of carrier conducts, the coefficient depends on how the relaxation time changes with energy, and not on its length. The second set of values has scattering in proportion to the density of states, which in doped crystals missed measurements by more, nearly always falling short, and sometimes had the wrong sign.", "Doping only moves the Fermi level in the static crystal's bands, which is crude at 10²¹ per cm³. Phonon drag and polarons are left out, and whether the crystal can be so doped or so heated isn't calculated.", "The remaining notes are on the crystal's structure and ground state.", "The gap in r²SCAN is typically 20 to 30% too narrow, by our tests.", "With spin–orbit coupling a gap in r²SCAN is usually too narrow, so it needn't be nearer the real one than the gap without."], "caution": "Some of these results are doubtful; see the notes after them.", "values": {"net_doping_per_cm3": [1e+18, 1e+19, 1e+20, 1e+21], "seebeck_coefficient_microvolt_per_K": {"300 K": [466, 272, 112, 40], "600 K": [572, 376, 194, 75], "900 K": [640, 442, 253, 103]}, "seebeck_coefficient_with_scattering_by_density_of_states_microvolt_per_K": {"300 K": [403, 213, 63, 8], "600 K": [500, 304, 125, 24], "900 K": [559, 362, 175, 44]}, "conductivity_over_relaxation_time_1e18_per_ohm_m_s": {"300 K": [0.055, 0.55, 5.0, 38], "600 K": [0.049, 0.49, 4.6, 37], "900 K": [0.044, 0.44, 4.2, 35]}, "undoped_seebeck_coefficient_microvolt_per_K": {"900 K": -234}, "undoped_seebeck_coefficient_with_scattering_by_density_of_states_microvolt_per_K": {"900 K": -735}, "undoped_conductivity_over_relaxation_time_1e18_per_ohm_m_s": {"900 K": 0.00034}, "undoped_carriers_of_each_sign_per_cm3": {"900 K": 2800000000000000.0}, "fermi_level_below_the_valence_band_top_eV": {"300 K": [-0.07, -0.01, 0.08, 0.32], "600 K": [-0.21, -0.09, 0.05, 0.3], "900 K": [-0.37, -0.19, 0.0, 0.28]}, "conductivity_mass_in_electron_masses": {"300 K": [0.51, 0.52, 0.56, 0.74], "600 K": [0.57, 0.58, 0.61, 0.77], "900 K": [0.64, 0.64, 0.66, 0.81]}, "seebeck_mass_in_electron_masses": {"300 K": [0.81, 0.82, 0.89, 1.3], "600 K": [0.92, 0.93, 0.99, 1.3], "900 K": [1.0, 1.0, 1.1, 1.2]}, "highest_power_factor_over_relaxation_time_1e10_W_per_m_K2_s": {"300 K": 6.3, "600 K": 22, "900 K": 39}, "doping_at_that_power_factor_per_cm3": {"300 K": 9e+19, "600 K": 6e+20, "900 K": 6e+20}, "seebeck_coefficient_at_that_power_factor_microvolt_per_K": {"300 K": 120, "600 K": 97, "900 K": 131}, "with_a_coefficient_of_at_least_100_microvolt_per_K": {"highest_power_factor_over_relaxation_time_1e10_W_per_m_K2_s": {"600 K": 22}, "doping_at_that_power_factor_per_cm3": {"600 K": 5e+20}, "seebeck_coefficient_at_that_power_factor_microvolt_per_K": {"600 K": 101}}, "gap_of_these_bands_eV": 1.53}, "structure": {"cell": {"a": 11.485}, "sites": [["Al", "16e", 0.13, 0.13, 0.13], ["Al", "16e", 0.6246, 0.6246, 0.6246], ["Sb", "4a", 0, 0, 0], ["As", "4b", 0.5, 0.5, 0.5], ["As", "24g", 0.5004, 0.25, 0.25]], "relaxed_in": "r²SCAN", "starting_structure": "an ordered model of a disordered alloy, made by putting other elements into a structure from the Materials Project or the Crystallography Open Database and relaxing it with the learned potential PET-OMat"}, "ground_state": {"method": "r²SCAN", "program": "dft", "energy_above_hull_meV_per_atom": 20, "magnetic_order": "none"}, "notes_on_the_results": {"notes": ["The bands are r²SCAN's, corrected by a fit to HSE06's own levels at 33 k-points. Near the edges the fit misses a point that is left out of it by about 1 meV, on average.", "The bands have a gap of 1.53 eV, against a gap of 1.25 eV in r²SCAN with spin–orbit coupling.", "Within 0.3 eV of their top, the valence bands have maxima at Γ (one valley, shared by 2 bands).", "The undoped values hang on the gap, and the coefficient above all on the assumption that electrons and holes have the same relaxation time. At 900 K they hold only for a perfect crystal, since a real one's defects can outnumber so few carriers. At 900 K the coefficient can be tens of μV/K off, since the sums count no state over 18 kT from the Fermi level. At 300 and 600 K the gap is too wide for the sums to give them.", "The highest power factor is sought among the dopings of 10¹⁷ to 10²¹ per cm³ that give the coefficient the carriers' own sign, and leave the Fermi level within 0.5 eV of the gap. At 600 K its coefficient is under 100 μV/K in size, so the carriers' own conduction of heat would leave a poor thermoelectric."], "on_the_method": {"known_error": "In our only tests with gaps over 1 eV in r²SCAN, on three oxides and TiCoSb, whose gaps reach 2.2 eV, it fell short of all 14 measured coefficients, typically by a third."}}, "run_times": {"this_property": ["r²SCAN+SOC single point with band energies, 4 runs (16 atoms, 3×3×3 k-mesh): from 8 s (bands at 3 k-points) to 40 s (bands at 38 k-points) on 16 vCPUs (AMD EPYC), summing to 89 s.", "r²SCAN+SOC single point with band energies (16 atoms, 3×3×3 k-mesh, bands at 2 k-points): 18 s on 4 vCPUs (AMD EPYC).", "Gaussian-process model of a hybrid's correction to the bands, 3 runs: 1 to 2 s each on 4 vCPUs (AMD EPYC), summing to 5 s.", "HSE06+SOC single point with band energies, 2 runs (16 atoms, 2×2×2 k-mesh, light settings): 5.4 min (bands at 12 k-points) and 8.7 min (bands at 18 k-points) on 16 vCPUs (AMD EPYC).", "BoltzTraP2, band interpolation and Boltzmann transport (16 atoms, 32 bands, 58 irreducible k-points): 9 s on 4 vCPUs (AMD EPYC).", "BoltzTraP2, band interpolation and search for valleys (16 atoms, 32 bands, 58 irreducible k-points): 7 s on 4 vCPUs (AMD EPYC).", "Together these used 4.2 vCPU-hours."]}}